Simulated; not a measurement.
{"property": "XPS core-level shifts at a defect", "host": "orthorhombic Si₂N₂O", "formula": "Si2N2O", "space_group": "Cmc2_1", "defect": "a vacancy of O next to a vacancy of Si", "symbol": "v_O–v_Si(-2)", "charge": -2, "series": ["Core-level shifts of the host's atoms around native defects in orthorhombic Si₂N₂O"], "method": "Every value is calculated by DFT, and not measured, in the plane-wave PAW program VASP 6.6.1. The cell has 160 sites, on a lattice from r²SCAN in our DFT code, with one mean-value k-point, a cutoff of 410 eV and the PAW files N, O and Si_GW. The start is the lowest state of this charge in an earlier search of many sites, shapes and spins, in r²SCAN and HSE06. Its relaxation is in the meta-GGA r²SCAN, as a closed shell. That state's bonds, charges and core levels are used to choose at most three atoms, within 5.5 Å of the defect. On that structure, r²SCAN, the screened hybrid HSE06 and the GGA PBEsol give each one's binding energy as the difference of two total energies (ΔSCF), without and with a whole core hole. Its electron leaves the cell, the valence electrons relax, and the atoms and the other core electrons are held. The hole has no spin, and there is no spin–orbit coupling. Such an energy holds a constant of the PAW file, so only its shift is given, from a reference in the same supercell. Our own code aligns each cell with the perfect one by its far atoms' core levels, and takes out the potential of a charged defect's images, as Kumagai and Oba's point charges (Phys. Rev. B 89, 195205) in the crystal's calculated static permittivity. Bader charges are from critic2, with the smooth valence density summed in the whole density's basins, so they can differ from all-electron ones. The warm-ups start from neutral atoms' density, which in a charged cell draws a harmless warning from VASP's mixer (BRMIX).", "definitions": "A positive shift is to a higher binding energy. It's that between two peaks of one sample, with one Fermi level, in the limit of few defects. A defect that moves the Fermi level also moves all the peaks together, which isn't counted. A charged defect's own potential is counted, with no screening by free carriers or by a nearby defect of the other sign. The initial-state part is from the Kohn–Sham core level in the ground state, and the screening part is the rest, which is negative where the electrons screen the hole better than at the reference. The final state is the one that an SCF with a closed shell reached, and there are no satellites, widths or intensities. Few atoms lie beside a dilute defect, so a shift doesn't show that its peak could be seen. A small v is a vacancy.", "lab_check": "This method missed its lab check, whose mark was a mean miss of 25%. On 36 shifts of a host's atom with one or two known bonds changed, r²SCAN's mean miss was 0.63 eV, or 56% of the measured shifts' mean size (59% in HSE06 and 52% in PBEsol). Of the 34 that were measured at 0.3 eV or more, it gave 33 the right sign and 1 almost no shift, but it gave the smaller shift of Si–H in silicon the wrong sign. All are lines of O, C, Si, Ge or As, so no metal's line was checked, and none was measured at a lone defect in a bulk crystal. They are of the same bond at a surface, at an interface or in a film, where its strain, screening and charge differ. Our shift was too large in 13 of the 14 where our defect was charged (mostly O–H), and too small in 15 of the 22 where it was neutral. On 6 shifts between two forms of a guest, mostly in heavily doped or implanted samples, r²SCAN's mean miss was 2.55 eV (89%), with every sign right. Most of that miss is from two shifts in SiO₂ between forms of opposite charge, which it made about 2.5 times too large.", "known_error": "In our tests in r²SCAN, a cell about twice as large moved 35 shifts at 16 charged defects by a mean 0.02 eV (1.5% of their mean size) and at most 0.08, and 12 shifts at 6 neutral ones by a mean 0.04 eV (6%) and at most 0.15, at a deep defect in silicon. A cutoff of 600 eV with harder PAW files for the light elements moved 20 shifts by a mean 0.01 eV (0.7%). Like atoms' core levels in the perfect cells differ by up to 0.04 eV, and mostly by under 0.01, so a shift of under 0.1 eV means little. Searching 61 defects again, with three times the random moves, found a lower state at 7 of their 183 stable charges (4%).", "notes": ["Any electrons in the empty site are counted in its neighbours' Bader charges, and can be shared out unevenly among like atoms, so only their sum is reliable.", "In our tests on a few gas molecules, the frozen core of this PAW file for Si made Si 2p shifts about 10% larger than all-electron ΔSCF's in PySCF with bonds to F or Cl, and about 20% with bonds to O."], "lines": [{"line": "Si 2p", "atom": "Si4", "which": "the Si whose bonds the defect changes most, or one of several such, which is on or near a site of its own, 2.0 Å from the nearest part of the defect", "neighbours_in_r²SCAN": "3 N at 1.65 to 1.66 Å", "Bader_charge_in_r²SCAN_e": 2.95, "against": "the line of Si in the perfect crystal", "no_value": {"r²SCAN": "With the core hole, the electrons didn't pass our tests of convergence."}}, {"line": "N 1s", "atom": "N3", "which": "the N whose bonds the defect changes most, or one of several such, which is on or near a site of its own, 1.9 Å from the nearest part of the defect", "neighbours_in_r²SCAN": "2 Si at 1.62 Å", "Bader_charge_in_r²SCAN_e": -2.21, "against": "the line of N in the perfect crystal", "shift_eV": {"r²SCAN": -4.16, "HSE06": -4.2, "PBEsol": -4.0}, "agreement_between_methods": "The three methods agree on the sign. They span 0.20 eV, or 5% of their mean size.", "parts_in_r²SCAN_eV": {"initial_state": -3.91, "screening": -0.25}, "alignment_and_images_included_in_r²SCAN_eV": -1.18, "reference_sites_in_r²SCAN": [{"neighbours": "3 Si at 1.72 to 1.73 Å", "Bader_charge_e": -2.31}]}, {"line": "Si 2p", "atom": "Si13", "which": "of the Si at and around the defect, the one with the largest initial-state shift, which is on or near a site of its own, 3.0 Å from the nearest part of the defect", "neighbours_in_r²SCAN": "3 N at 1.62 to 1.77 Å and 1 O at 1.67 Å", "Bader_charge_in_r²SCAN_e": 3.11, "against": "the line of Si in the perfect crystal", "shift_eV": {"r²SCAN": -2.51, "HSE06": -2.52, "PBEsol": -2.42}, "agreement_between_methods": "The three methods agree on the sign. They span 0.10 eV, or 4% of their mean size.", "parts_in_r²SCAN_eV": {"initial_state": -2.46, "screening": -0.05}, "alignment_and_images_included_in_r²SCAN_eV": -1.15, "reference_sites_in_r²SCAN": [{"neighbours": "1 O at 1.63 Å and 3 N at 1.72 to 1.73 Å", "Bader_charge_e": 3.13}]}], "structure_in_r²SCAN": {"shape": "A 2-fold site of O is empty. A 4-fold site of Si is empty. The two empty sites are 1.62 Å apart.", "largest_force_eV_per_Å": 0.03, "nearest_and_most_shifted_atoms": {"columns": "atom, x, y and z (Å from the defect's middle), Bader charge (e), and initial-state shift (eV; N 1s and Si 2p) from its own site in the perfect crystal, or for one of the defect's own atoms from its reference", "rows": ["N1 -0.974 -1.824 0.613 -2.21 -3.81", "N2 -1.846 1.129 0.644 -2.21 -3.88", "N3 -0.921 -0.237 -2.008 -2.21 -3.91", "Si4 2.737 -0.256 -0.166 +2.95 +0.23", "N5 3.248 1.096 0.645 -2.28 +0.44", "N6 2.737 -1.701 0.648 -2.29 +0.23", "N7 2.758 -0.327 -1.818 -2.27 +0.23", "Si8 -1.981 0.889 -2.494 +3.11 -2.41", "Si9 -0.782 -1.808 2.217 +3.10 -2.37", "Si10 -0.761 -1.762 -2.524 +3.11 -2.38", "Si11 -2.086 0.918 2.227 +3.10 -2.42", "Si12 -1.990 -2.861 -0.110 +3.10 -2.33", "Si13 -2.112 2.540 -0.109 +3.11 -2.46", "N14 -1.175 -0.323 3.053 -2.31 -1.74", "N15 -1.758 2.481 -1.815 -2.31 -1.89", "Si16 2.337 -1.833 2.355 +3.13 -0.65"]}, "primitive_cell_Å": ["0.0000 0.0000 4.8559", "4.4423 2.7505 0.0000", "-4.4423 2.7505 0.0000"], "supercell_matrix": [[-2, 2, 1], [-2, -2, -1], [0, -2, 1]], "nearest_image_Å": 13.5}, "run_times": ["r²SCAN relaxation in VASP, with core levels and a triplet's single point (158 atoms): 2,295 s on 16 vCPUs (AMD EPYC).", "r²SCAN relaxation of the perfect cell in VASP, with core levels (160 atoms): 292 s on 16 vCPUs (AMD EPYC).", "r²SCAN single point in VASP, and its Bader charges in critic2, 2 runs (158 to 160 atoms): 234 to 393 s each on 16 vCPUs (AMD EPYC).", "r²SCAN single points without a core hole and with each, in VASP, from a semilocal warm-up, 3 runs (158 to 160 atoms): 541 to 4,725 s each on 16 vCPUs (AMD EPYC).", "HSE06 single point without a core hole, in VASP, from a semilocal warm-up, 2 runs (158 to 160 atoms): 751 to 838 s each on 16 vCPUs (AMD EPYC).", "HSE06 single point with a core hole, in VASP, from a semilocal warm-up, 4 runs (158 to 160 atoms): 702 to 1,232 s each on 16 vCPUs (AMD EPYC).", "PBEsol single points without a core hole and with each, in VASP, from a semilocal warm-up, 3 runs (158 to 160 atoms): 149 to 1,510 s each on 16 vCPUs (AMD EPYC).", "PBEsol single point without a core hole, in VASP, from a semilocal warm-up (160 atoms): 70 s on 16 vCPUs (AMD EPYC)."]}